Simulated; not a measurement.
{"property": "XPS core-level shifts at a defect", "host": "rhombohedral LaAlO₃", "formula": "LaAlO3", "space_group": "R-3c", "defect": "F on a site of O next to a vacancy of Al", "symbol": "F_O–v_Al(-2)", "charge": -2, "series": ["Core-level shifts of F in rhombohedral LaAlO₃", "Core-level shifts of the host's atoms around a guest on a site of O next to a vacancy of Al in rhombohedral LaAlO₃"], "method": "Every value is calculated by DFT, and not measured, in the plane-wave PAW program VASP 6.6.1. The cell has 160 sites, on a lattice from r²SCAN in our DFT code, with one mean-value k-point, a cutoff of 410 eV and the PAW files Al_GW, F, La and O. The start is the lowest state of this charge in an earlier search of many sites, shapes and spins, in r²SCAN and HSE06. Its relaxation is in the meta-GGA r²SCAN, as a closed shell. That state's bonds, charges and core levels are used to choose at most three atoms, within 5.5 Å of the defect. On that structure, r²SCAN, the screened hybrid HSE06 and the GGA PBEsol give each one's binding energy as the difference of two total energies (ΔSCF), without and with a whole core hole. Its electron leaves the cell, the valence electrons relax, and the atoms and the other core electrons are held. The hole has no spin, and there is no spin–orbit coupling. Such an energy holds a constant of the PAW file, so only its shift is given, from a reference in the same supercell. Our own code aligns each cell with the perfect one by its far atoms' core levels, and takes out the potential of a charged defect's images, as Kumagai and Oba's point charges (Phys. Rev. B 89, 195205) in the crystal's calculated static permittivity. Bader charges are from critic2, with the smooth valence density summed in the whole density's basins, so they can differ from all-electron ones. The warm-ups start from neutral atoms' density, which in a charged cell draws a harmless warning from VASP's mixer (BRMIX).", "definitions": "A positive shift is to a higher binding energy. It's that between two peaks of one sample, with one Fermi level, in the limit of few defects. A defect that moves the Fermi level also moves all the peaks together, which isn't counted. A charged defect's own potential is counted, with no screening by free carriers or by a nearby defect of the other sign. The initial-state part is from the Kohn–Sham core level in the ground state, and the screening part is the rest, which is negative where the electrons screen the hole better than at the reference. The final state is the one that an SCF with a closed shell reached, and there are no satellites, widths or intensities. Few atoms lie beside a dilute defect, so a shift doesn't show that its peak could be seen. A small v is a vacancy.", "lab_check": "This method missed its lab check, whose mark was a mean miss of 25%. On 36 shifts of a host's atom with one or two known bonds changed, r²SCAN's mean miss was 0.63 eV, or 56% of the measured shifts' mean size (59% in HSE06 and 52% in PBEsol). Of the 34 that were measured at 0.3 eV or more, it gave 33 the right sign and 1 almost no shift, but it gave the smaller shift of Si–H in silicon the wrong sign. All are lines of O, C, Si, Ge or As, so no metal's line was checked, and none was measured at a lone defect in a bulk crystal. They are of the same bond at a surface, at an interface or in a film, where its strain, screening and charge differ. Our shift was too large in 13 of the 14 where our defect was charged (mostly O–H), and too small in 15 of the 22 where it was neutral. On 6 shifts between two forms of a guest, mostly in heavily doped or implanted samples, r²SCAN's mean miss was 2.55 eV (89%), with every sign right. Most of that miss is from two shifts in SiO₂ between forms of opposite charge, which it made about 2.5 times too large.", "known_error": "In our tests in r²SCAN, a cell about twice as large moved 35 shifts at 16 charged defects by a mean 0.02 eV (1.5% of their mean size) and at most 0.08, and 12 shifts at 6 neutral ones by a mean 0.04 eV (6%) and at most 0.15, at a deep defect in silicon. A cutoff of 600 eV with harder PAW files for the light elements moved 20 shifts by a mean 0.01 eV (0.7%). Like atoms' core levels in the perfect cells differ by up to 0.04 eV, and mostly by under 0.01, so a shift of under 0.1 eV means little. Searching 61 defects again, with three times the random moves, found a lower state at 7 of their 183 stable charges (4%).", "notes": ["In our tests on a few gas molecules, the frozen core of this PAW file for Al put two Al 2p shifts a mean 0.15 eV (12%) off all-electron ΔSCF's in PySCF."], "lines": [{"line": "F 1s", "atom": "F1", "which": "the defect's own F", "neighbours_in_r²SCAN": "1 Al at 1.87 Å and 4 La at 2.53 to 2.78 Å", "Bader_charge_in_r²SCAN_e": -0.86, "against": "the line of F_O(+1) in the same crystal", "shift_eV": {"r²SCAN": -1.08, "HSE06": -1.06, "PBEsol": -1.02}, "agreement_between_methods": "The three methods agree on the sign. They span 0.06 eV, or 6% of their mean size.", "parts_in_r²SCAN_eV": {"initial_state": -1.11, "screening": 0.03}, "alignment_and_images_included_in_r²SCAN_eV": -0.42, "reference_sites_in_r²SCAN": [{"neighbours": "2 Al at 2.02 Å and 4 La at 2.60 to 2.90 Å", "Bader_charge_e": -0.91}]}, {"line": "Al 2p", "atom": "Al2", "which": "the Al whose bonds the defect changes most, or one of several such, which is on or near a site of its own, 1.9 Å from the nearest part of the defect", "neighbours_in_r²SCAN": "5 O at 1.83 to 1.90 Å and 1 F at 1.87 Å", "Bader_charge_in_r²SCAN_e": 2.51, "against": "the line of Al in the perfect crystal", "shift_eV": {"r²SCAN": 0.11, "HSE06": 0.12, "PBEsol": 0.09}, "agreement_between_methods": "The three methods don't settle the sign, as at least one is within 0.1 eV of zero. They span 0.03 eV, or 28% of their mean size.", "parts_in_r²SCAN_eV": {"initial_state": 0.07, "screening": 0.04}, "alignment_and_images_included_in_r²SCAN_eV": -0.3, "reference_sites_in_r²SCAN": [{"neighbours": "6 O at 1.90 Å", "Bader_charge_e": 2.52}]}, {"line": "O 1s", "atom": "O6", "which": "the O whose bonds the defect changes most, or one of several such, which is on or near a site of its own, 2.1 Å from the nearest part of the defect", "neighbours_in_r²SCAN": "1 Al at 1.81 Å and 4 La at 2.39 to 2.75 Å", "Bader_charge_in_r²SCAN_e": -1.45, "against": "the line of O in the perfect crystal", "shift_eV": {"r²SCAN": -1.1, "HSE06": -1.11, "PBEsol": -1.04}, "agreement_between_methods": "The three methods agree on the sign. They span 0.07 eV, or 6% of their mean size.", "parts_in_r²SCAN_eV": {"initial_state": -0.92, "screening": -0.18}, "alignment_and_images_included_in_r²SCAN_eV": -0.3, "reference_sites_in_r²SCAN": [{"neighbours": "2 Al at 1.90 Å and 4 La at 2.52 to 2.85 Å", "Bader_charge_e": -1.55}]}], "structure_in_r²SCAN": {"shape": "One F lies on a 6-fold site of O, with 1 Al at 1.87 Å and 4 La at 2.53 to 2.78 Å. A 6-fold site of Al is empty, 2.02 Å from the F.", "largest_force_eV_per_Å": 0.03, "triplet_above_the_closed_shell_at_this_structure_and_k_point_eV": 4.6, "nearest_and_most_shifted_atoms": {"columns": "atom, x, y and z (Å from the defect's middle), Bader charge (e), and initial-state shift (eV; Al 2p, F 1s, La 3d and O 1s) from its own site in the perfect crystal, or for one of the defect's own atoms from its reference", "rows": ["F1 0.682 0.475 -0.573 -0.86 -1.11", "Al2 2.072 1.100 -1.658 +2.51 +0.07", "O3 -2.047 -1.440 1.732 -1.45 -0.85", "O4 -2.172 0.226 -0.643 -1.45 -0.91", "O5 -0.834 1.239 1.684 -1.45 -0.90", "O6 -0.476 -2.136 -0.614 -1.45 -0.92", "O7 0.889 -1.115 1.732 -1.45 -0.90", "La8 -0.731 2.574 -0.453 +2.16 -0.03", "O9 1.787 -0.475 -2.679 -1.56 -0.10", "O10 0.725 1.992 -2.653 -1.56 -0.08", "O11 3.234 0.128 -0.518 -1.56 -0.11", "O12 2.176 2.591 -0.494 -1.56 -0.09", "La13 1.941 1.035 1.694 +2.15 -0.20", "La14 -0.741 -0.492 -2.603 +2.15 -0.13", "La15 1.905 -2.023 -0.461 +2.14 -0.29", "La16 -0.675 -0.470 3.617 +2.14 -0.24", "Al17 -3.399 -2.040 2.783 +2.51 -0.46", "Al18 -0.675 -3.613 -1.647 +2.51 -0.46", "Al19 -3.399 1.102 -1.649 +2.51 -0.46"]}, "references": {"F_O(+1)": "One F lies on a 6-fold site of O, with 2 Al at 2.02 Å and 2 La at 2.60 to 2.73 Å."}, "primitive_cell_Å": ["-2.6844 1.5498 4.3704", "-2.6844 -1.5498 -4.3704", "0.0000 -3.0997 4.3704"], "supercell_matrix": [[-1, 1, -1], [-1, 1, 3], [3, 1, -1]], "nearest_image_Å": 13.1}, "run_times": ["r²SCAN relaxation in VASP, with core levels and a triplet's single point, 2 runs (159 to 160 atoms): 1,099 to 1,698 s each on 16 vCPUs (AMD EPYC).", "r²SCAN relaxation of the perfect cell in VASP, with core levels (160 atoms): 335 s on 16 vCPUs (Intel Xeon).", "r²SCAN single point in VASP, and its Bader charges in critic2, 3 runs (159 to 160 atoms): 338 to 600 s each on 16 vCPUs (AMD EPYC, Intel Xeon).", "r²SCAN single points without a core hole and with each, in VASP, from a semilocal warm-up, 4 runs (159 to 160 atoms): 584 to 2,380 s each on 16 vCPUs (AMD EPYC, Intel Xeon).", "HSE06 single point without a core hole, in VASP, from a semilocal warm-up, 3 runs (159 to 160 atoms): 1,939 to 2,215 s each on 16 vCPUs (AMD EPYC).", "HSE06 single point with a core hole, in VASP, from a semilocal warm-up, 6 runs (159 to 160 atoms): 1,308 to 3,322 s each on 16 vCPUs (AMD EPYC, Intel Xeon).", "PBEsol single points without a core hole and with each, in VASP, from a semilocal warm-up, 4 runs (159 to 160 atoms): 439 to 782 s each on 16 vCPUs (AMD EPYC, Intel Xeon).", "PBEsol single point without a core hole, in VASP, from a semilocal warm-up (160 atoms): 353 s on 16 vCPUs (AMD EPYC)."]}